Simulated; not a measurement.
{"molecule": "TaCl5(NCMe)", "what": "How (acetonitrile)pentachlorotantalum ionises, takes up an electron and breaks into ions, in the gas", "formula": "C2H3Cl5NTa", "ligands": {"NCMe": "acetonitrile"}, "about": "Each species is calculated as one molecule in vacuum, in its lowest form found. Molecules are chosen to fill series, and some have never been made.", "series": ["The ions of MCl5(NCMe), in the gas", "The ions of TaCl5L (L neutral), in the gas", "Ions by the loss of Cl from MCl5(NCMe), in the gas", "Ions by the loss of Cl from TaCl5L (L neutral), in the gas", "Ions by the loss of NCMe from MCl5(NCMe), in the gas", "Ions by the loss of L from TaCl5L (L neutral), in the gas"], "method": {"program": "PySCF 2.15.1, with density fitting. Our own code converges most of its orbitals, by direct minimisation, moves the atoms, and does some of its sums in a faster order.", "structures": "Relaxed in ωB97X-D3(BJ) and def2-TZVP (def2-SVP on C and H past 12 atoms), with core potentials beyond Kr, and with diffuse s and p functions for an anion. Differences of its forces gave the harmonic vibrations. Hirshfeld's charges and spins rest on spherical, spin-restricted Hartree–Fock atoms in their ground configurations, with fractional fillings.", "search": "A neutral's shapes, conformers and spins were searched with the learned potential OrbMol-v2, and then with DFT. Each ion was relaxed in its likely spins, first in def2-SVP, from the neutral's structure, from forms that the potential proposed and, with up to 8 atoms, from stretched and bent ones. It's the lowest form that any start reached, even if its bonds changed. Other isomers weren't searched for, and may lie lower. Anions were also given a start with an acetonitrile bound side-on. A second search for TaCl5(NCMe)⁻ started with a neutral ligand pulled off. DFT then also relaxed TaCl4(NCMe)⁻ from the potential's forms with an acetonitrile split into CH3 and CN on the metal. Whatever its spin, such a further form is given only if, with the shared terms, it's over 0.05 eV below the first in ωB97M-V, and below it in another functional too.", "energies": "Differences of single points on those structures, with all electrons and scalar relativity (X2C), in x2c-TZVPPall with diffuse s, p and d functions (on H, x2c-TZVPall with a diffuse s). Each electronic state is the lowest found in ωB97X-D3(BJ), and the other methods start from it. Open shells are unrestricted, and so is a singlet where that was found to lower it. The main method is ωB97M-V, whose VV10 term is added after convergence, and B2GP-PLYP is a double hybrid. Each species has the spin that is lowest in ωB97M-V, unless all three other functionals put another lower. PBE0, and r²SCAN more so, tend to spread a hole or an extra electron too widely, which makes such ions too stable. An anion counts only if it holds its electron, in ωB97M-V and at its own structure, since the energy of one that doesn't depends on the basis.", "shared_terms": "Every method's value includes the same spin–orbit shift, from two-component X2C with Boettger's screening, in a split-valence basis, with 30% exact and 70% non-collinear Slater exchange, whose spin part is scaled where a transition metal's spin would otherwise change. In tests that scaling itself lowered a state by up to 0.14 eV (2% of an ionisation energy), and which states had it isn't recorded. The shift can also miss much of a degenerate level's lowering, which matters most in small radicals of heavy metals. Adiabatic values and thresholds are for 0 K, with the same unscaled zero-point energies. Vertical ones have none. An affinity is positive where the anion lies below the neutral.", "neutrals_whose_search_was_refined_in_PBE0-D3(BJ)_in_dft": ["TaCl5(NCMe)", "TaCl5", "MeCN"]}, "checks_against_measurements": ["On 24 measured vertical ionisation energies of transition metals' compounds (d⁰ and d¹⁰ halides and oxides, metallocenes and two carbonyls), ωB97M-V is off by a mean of 0.22 eV (2.3%), which passes the limit of 5% that was set beforehand, as do its trends. It had no case like this one, so this counts as unchecked.", "On 23 measured adiabatic ionisation energies of transition metals' compounds (small oxides, carbonyls, Cp compounds and three monofluorides), ωB97M-V is off by a mean of 0.22 eV (2.9%), which passes the limit of 5% that was set beforehand, as do its trends. It had no case like this one, so this counts as unchecked.", "On 36 measured adiabatic electron affinities of transition metals' compounds (mostly oxides and carbonyls, with only two halides), ωB97M-V is off by a mean of 0.20 eV (9.8%), which passes the limit of 12% that was set beforehand, as do its trends. It had no case like this one, so this counts as unchecked.", "On 14 measured vertical detachment energies (two thirds of them of metal halides' closed-shell anions), ωB97M-V is off by a mean of 0.13 eV (2.7%), but that is too few to judge. It gave no value for 1 more. Its mean signed error is -2.0%, and its largest is 0.22 eV. Its differences between related molecules are 17% off, and 5 of the 5 that are clearly not zero have the right sign. The other methods' mean errors are PBE0-D3(BJ) 11.1% on 14, r²SCAN-D4 15.0% on 14, B2GP-PLYP-D3(BJ) 5.4% on 14, CCSD(T) 1.2% on 14.", "On 16 measured thresholds of dissociative ionisation (of halomethanes, three hydrides and three carbonyls), ωB97M-V is off by a mean of 0.25 eV (2.1%), which passes the limit of 3% that was set beforehand, as do its trends. It had no case like this one, so this counts as unchecked.", "Vertical affinities and the other thresholds have no check of their own."], "check_of_the_search": "120 of these molecules, of up to 25 atoms, were drawn at random and calculated again from other starts, with twice the search. Of 63 main-group ones, 59 kept their ionisation energies and adiabatic affinity within 0.05 eV (about 0.5% of an ionisation energy), and in 1 a value changed by over 0.2 eV or only one search found the ion. Of 57 with a transition metal, 54 kept their ionisation energies and adiabatic affinity within 0.05 eV (about 0.5% of an ionisation energy), and in none a value changed by over 0.2 eV or only one search found the ion.", "check_in_a_second_code": "Psi4 1.11 repeated ωB97M-V's single points for 56 small molecules drawn at random, from its own first guess and with no search for the electronic state. Of 99 adiabatic ionisation energies and affinities, 88 agree within 0.02 eV (about 0.2% of an ionisation energy, or 1% of an affinity), and 9 differ by over 0.1 eV. In 8 of those Psi4's total energies are the higher, as they would be if it stopped in a higher state. The median difference is 0.3 meV. ", "doubts": ["Some of these results are doubtful; see the notes after them."], "ionisation": {"vertical_ionisation_energy": {"eV": {"ωB97M-V": 10.33, "PBE0-D3(BJ)": 9.82, "r²SCAN-D4": 9.53, "B2GP-PLYP-D3(BJ)": 10.0}, "agreement": "They agree on its sign, and span 0.80 eV (8% of ωB97M-V's).", "of_which_eV": {"spin–orbit": 0.0}}, "adiabatic_ionisation_energy": {"eV": {"ωB97M-V": 9.39, "PBE0-D3(BJ)": 9.22, "r²SCAN-D4": 9.18, "B2GP-PLYP-D3(BJ)": 9.36}, "agreement": "They agree on its sign, and span 0.21 eV (2% of ωB97M-V's).", "of_which_eV": {"zero-point": 0.0, "spin–orbit": -0.01}}, "the_ion's_relaxation_from_the_neutral's_structure_in_ωB97M-V_eV": -0.93, "the_orbital_that_is_emptied_in_ωB97M-V": {"percent_on": {"Cl 3p": 100}, "rms_radius_Å": 2.5, "without_that_electron_it_is_a": "doublet"}}, "attachment": {"vertical_electron_affinity": {"eV": {"ωB97M-V": 1.91, "PBE0-D3(BJ)": 1.77, "r²SCAN-D4": 1.65, "B2GP-PLYP-D3(BJ)": 1.66}, "agreement": "They agree on its sign, and span 0.26 eV (14% of ωB97M-V's).", "of_which_eV": {"spin–orbit": 0.12}}, "adiabatic_electron_affinity": {"the_ion_is": "loosely held pieces", "eV": {"ωB97M-V": 2.31, "PBE0-D3(BJ)": 2.09, "r²SCAN-D4": 1.92, "B2GP-PLYP-D3(BJ)": 1.96}, "agreement": "They agree on its sign, and span 0.39 eV (17% of ωB97M-V's).", "of_which_eV": {"zero-point": 0.06, "spin–orbit": 0.1}}, "anion's_vertical_detachment_energy": {"the_ion_is": "loosely held pieces", "eV": {"ωB97M-V": 3.39, "PBE0-D3(BJ)": 3.16, "r²SCAN-D4": 2.96, "B2GP-PLYP-D3(BJ)": 3.06}, "agreement": "They agree on its sign, and span 0.43 eV (13% of ωB97M-V's).", "of_which_eV": {"spin–orbit": 0.11}}, "the_ion's_relaxation_from_the_neutral's_structure_in_ωB97M-V_eV": -0.35, "the_extra_electron's_orbital_in_the_relaxed_anion_in_ωB97M-V": {"percent_on": {"Ta 5d": 68, "Cl 3p": 25, "beyond the free atoms' filled and partly filled shells": 7}, "rms_radius_Å": 1.7, "without_that_electron_it_is_a": "singlet"}, "notes": ["TaCl5(NCMe)⁻ has 1 stretched or broken Ta–N bond (6.80 Å). Without the long bond, its pieces are TaCl5 (Hirshfeld charge -0.89) and C2H3N (Hirshfeld charge -0.11).", "A spectrum is unlikely to show the adiabatic value, since that form is so unlike the neutral, and a barrier may lie between them."]}, "breaking": {"a_threshold_is": "The least energy that an electron has to bring, for two parts at rest in their lowest forms. An ion can appear later than that, since no barrier or rate of breaking is calculated, and attachment happens only at the molecule's resonances, which aren't calculated either. A negative threshold means that the step gives out energy. To break a bond into neutrals or an ion pair, an electron usually has to excite the molecule first, which can take several eV more than the energy given. Only the breaks that are listed were calculated, and another, such as one within a ligand or the loss of H2 or HX, may need less.", "breaks": [{"parts": [{"species": "TaCl4(NCMe)", "name": "(acetonitrile)tetrachlorotantalum", "spins": {"TaCl4(NCMe)": "doublet", "TaCl4(NCMe)⁺": "singlet", "TaCl4(NCMe)⁻": "singlet"}, "in_ωB97M-V_eV": {"adiabatic ionisation energy": 6.56, "adiabatic electron affinity, to TaCl4(NCMe)⁻ (rearranged)": 2.67}, "notes": ["TaCl4(NCMe)⁻ has 1 new Ta–C contact at a bonding distance (2.05 Å).", "In the search's def2-SVP, the lowest form with the neutral's bonds is a triplet 1.0 eV higher, which may not be a minimum."]}, {"species": "Cl", "name": "chlorine atom", "spins": {"Cl": "doublet", "Cl⁺": "triplet", "Cl⁻": "singlet"}, "in_ωB97M-V_eV": {"adiabatic ionisation energy": 12.99, "adiabatic electron affinity": 3.59}}], "thresholds": [{"bond dissociation energy at 0 K": "TaCl5(NCMe) → TaCl4(NCMe) + Cl", "eV": {"ωB97M-V": 3.48, "PBE0-D3(BJ)": 3.57, "r²SCAN-D4": 3.72, "B2GP-PLYP-D3(BJ)": 3.7}, "agreement": "They agree on its sign, and span 0.24 eV (7% of ωB97M-V's).", "of_which_eV": {"zero-point": -0.06, "spin–orbit": -0.1}}, {"dissociative ionisation": "e⁻ + TaCl5(NCMe) → TaCl4(NCMe)⁺ + Cl + 2 e⁻", "eV": {"ωB97M-V": 10.04, "PBE0-D3(BJ)": 9.99, "r²SCAN-D4": 10.03, "B2GP-PLYP-D3(BJ)": 10.03}, "agreement": "They agree on its sign, and span 0.05 eV (0% of ωB97M-V's).", "of_which_eV": {"zero-point": -0.03, "spin–orbit": -0.06}, "dissociation_energy_of_TaCl5(NCMe)⁺_into_these_in_ωB97M-V_eV": 0.65}, {"dissociative ionisation": "e⁻ + TaCl5(NCMe) → TaCl4(NCMe) + Cl⁺ + 2 e⁻", "eV": {"ωB97M-V": 16.47, "PBE0-D3(BJ)": 16.54, "r²SCAN-D4": 16.75, "B2GP-PLYP-D3(BJ)": 16.59}, "agreement": "They agree on its sign, and span 0.28 eV (2% of ωB97M-V's).", "of_which_eV": {"zero-point": -0.06, "spin–orbit": -0.08}, "dissociation_energy_of_TaCl5(NCMe)⁺_into_these_in_ωB97M-V_eV": 7.08}, {"dissociative attachment": "e⁻ + TaCl5(NCMe) → TaCl4(NCMe)⁻ (rearranged) + Cl", "eV": {"ωB97M-V": 0.81, "PBE0-D3(BJ)": 0.81, "r²SCAN-D4": 0.96, "B2GP-PLYP-D3(BJ)": 0.92}, "agreement": "They agree on its sign, and span 0.15 eV (19% of ωB97M-V's).", "of_which_eV": {"zero-point": -0.06, "spin–orbit": -0.09}, "dissociation_energy_of_TaCl5(NCMe)⁻_into_these_in_ωB97M-V_eV": 3.12}, {"dissociative attachment": "e⁻ + TaCl5(NCMe) → TaCl4(NCMe) + Cl⁻", "eV": {"ωB97M-V": -0.1, "PBE0-D3(BJ)": 0.05, "r²SCAN-D4": 0.15, "B2GP-PLYP-D3(BJ)": 0.19}, "agreement": "They disagree on its sign, and span 0.29 eV (290% of ωB97M-V's).", "of_which_eV": {"zero-point": -0.06, "spin–orbit": -0.06}, "dissociation_energy_of_TaCl5(NCMe)⁻_into_these_in_ωB97M-V_eV": 2.21}, {"ion pair": "e⁻ + TaCl5(NCMe) → TaCl4(NCMe)⁺ + Cl⁻ + e⁻", "eV": {"ωB97M-V": 6.45, "PBE0-D3(BJ)": 6.47, "r²SCAN-D4": 6.46, "B2GP-PLYP-D3(BJ)": 6.52}, "agreement": "They agree on its sign, and span 0.07 eV (1% of ωB97M-V's).", "of_which_eV": {"zero-point": -0.03, "spin–orbit": -0.02}}]}, {"parts": [{"species": "TaCl5", "name": "tantalum pentachloride", "spins": {"TaCl5": "singlet", "TaCl5⁺": "doublet", "TaCl5⁻": "doublet"}, "in_ωB97M-V_eV": {"adiabatic ionisation energy": 10.29, "adiabatic electron affinity": 2.74}}, {"species": "MeCN", "name": "acetonitrile", "spins": {"MeCN": "singlet", "MeCN⁺": "doublet"}, "in_ωB97M-V_eV": {"adiabatic ionisation energy": 11.86}, "notes": ["No form of MeCN⁻ was found that holds its electron and lies less than 1 eV above MeCN, in ωB97X-D3(BJ) and without zero-point energy."]}], "thresholds": [{"bond dissociation energy at 0 K": "TaCl5(NCMe) → TaCl5 + MeCN", "eV": {"ωB97M-V": 0.86, "PBE0-D3(BJ)": 0.86, "r²SCAN-D4": 0.85, "B2GP-PLYP-D3(BJ)": 0.94}, "agreement": "They agree on its sign, and span 0.09 eV (10% of ωB97M-V's).", "of_which_eV": {"zero-point": -0.05, "spin–orbit": 0.0}}, {"dissociative ionisation": "e⁻ + TaCl5(NCMe) → TaCl5⁺ + MeCN + 2 e⁻", "eV": {"ωB97M-V": 11.15, "PBE0-D3(BJ)": 10.98, "r²SCAN-D4": 10.93, "B2GP-PLYP-D3(BJ)": 11.18}, "agreement": "They agree on its sign, and span 0.25 eV (2% of ωB97M-V's).", "of_which_eV": {"zero-point": -0.05, "spin–orbit": -0.01}, "dissociation_energy_of_TaCl5(NCMe)⁺_into_these_in_ωB97M-V_eV": 1.76}, {"dissociative ionisation": "e⁻ + TaCl5(NCMe) → TaCl5 + MeCN⁺ + 2 e⁻", "eV": {"ωB97M-V": 12.73, "PBE0-D3(BJ)": 12.64, "r²SCAN-D4": 12.53, "B2GP-PLYP-D3(BJ)": 13.0}, "agreement": "They agree on its sign, and span 0.47 eV (4% of ωB97M-V's).", "of_which_eV": {"zero-point": -0.19, "spin–orbit": 0.0}, "dissociation_energy_of_TaCl5(NCMe)⁺_into_these_in_ωB97M-V_eV": 3.33}, {"dissociative attachment": "e⁻ + TaCl5(NCMe) → TaCl5⁻ + MeCN", "eV": {"ωB97M-V": -1.88, "PBE0-D3(BJ)": -1.64, "r²SCAN-D4": -1.5, "B2GP-PLYP-D3(BJ)": -1.53}, "agreement": "They agree on its sign, and span 0.38 eV (20% of ωB97M-V's).", "of_which_eV": {"zero-point": -0.08, "spin–orbit": -0.1}, "dissociation_energy_of_TaCl5(NCMe)⁻_into_these_in_ωB97M-V_eV": 0.43}, {"ion pair": "e⁻ + TaCl5(NCMe) → TaCl5⁻ + MeCN⁺ + e⁻", "eV": {"ωB97M-V": 9.99, "PBE0-D3(BJ)": 10.14, "r²SCAN-D4": 10.18, "B2GP-PLYP-D3(BJ)": 10.54}, "agreement": "They agree on its sign, and span 0.55 eV (6% of ωB97M-V's).", "of_which_eV": {"zero-point": -0.22, "spin–orbit": -0.1}}]}], "notes": ["In ωB97M-V the lowest dissociative ionisation here is e⁻ + TaCl5(NCMe) → TaCl4(NCMe)⁺ + Cl + 2 e⁻, at 10.04 eV. It's the lowest in the other methods too.", "In ωB97M-V the lowest dissociative attachment here is e⁻ + TaCl5(NCMe) → TaCl5⁻ + MeCN, at -1.88 eV. It's the lowest in the other methods too."]}, "structures": [{"species": "TaCl5(NCMe)", "spin": "singlet", "in_ωB97X-D3(BJ)": {"parts": [{"part": "Ta", "count": 1, "Hirshfeld_charge_e": 0.57}, {"part": "Cl", "count": 4, "distances_Å": {"Ta–Cl": 2.326}, "Hirshfeld_charge_e": -0.18}, {"part": "Cl", "count": 1, "distances_Å": {"Ta–Cl": 2.261}, "Hirshfeld_charge_e": -0.1}, {"part": "NCMe", "count": 1, "distances_Å": {"Ta–N": 2.292}, "Hirshfeld_charge_e": 0.27}], "angles_degrees": {"Cl–Ta–Cl": [89, 97, 98, 164, 165], "Cl–Ta–N": [82, 83, 180]}, "zero_point_energy_eV": 1.479, "atoms_Å": "Ta 0.000 0.000 0.000; Cl -1.433 1.639 0.816; Cl 1.084 -1.584 -1.313; Cl -1.597 -1.601 0.543; Cl 1.236 1.664 -1.054; Cl 1.287 -0.219 1.846; C -2.773 0.449 -3.997; C -1.950 0.319 -2.807; N -1.303 0.216 -1.873; H -3.351 1.372 -3.937; H -2.131 0.475 -4.878; H -3.450 -0.404 -4.061"}}, {"species": "TaCl5(NCMe)⁺", "spin": "doublet", "⟨S²⟩_in_ωB97M-V": 0.76, "starts_relaxed": {"by the learned potential": 24, "by DFT": 2}, "in_ωB97X-D3(BJ)": {"parts": [{"part": "Ta", "count": 1, "Hirshfeld_charge_e": 0.61, "Hirshfeld_spin": 0.01}, {"part": "Cl", "count": 2, "distances_Å": {"Ta–Cl": 2.241}, "Hirshfeld_charge_e": -0.02, "Hirshfeld_spin": 0.0}, {"part": "Cl", "count": 2, "distances_Å": {"Ta–Cl": 2.443}, "Hirshfeld_charge_e": 0.06, "Hirshfeld_spin": 0.5}, {"part": "Cl", "count": 1, "distances_Å": {"Ta–Cl": 2.228}, "Hirshfeld_charge_e": -0.01, "Hirshfeld_spin": 0.0}, {"part": "NCMe", "count": 1, "distances_Å": {"Ta–N": 2.262}, "Hirshfeld_charge_e": 0.33, "Hirshfeld_spin": 0.0}], "angles_degrees": {"Cl–Ta–Cl": [63, 94, 95, 99, 106, 154], "Cl–Ta–N": [80, 81, 84, 174]}, "zero_point_energy_eV": 1.48, "atoms_Å": "Ta 0.000 0.000 0.000; Cl -1.026 1.920 0.530; Cl 1.405 -1.423 -1.402; Cl -1.490 -1.621 0.420; Cl 1.732 1.102 -1.325; Cl 1.275 -0.224 1.813; C -2.448 0.457 -4.168; C -1.697 0.316 -2.935; N -1.105 0.205 -1.962; H -3.080 -0.422 -4.304; H -3.068 1.353 -4.108; H -1.751 0.545 -5.004"}}, {"species": "TaCl5(NCMe)⁻", "spin": "doublet", "⟨S²⟩_in_ωB97M-V": 0.75, "starts_relaxed": {"by the learned potential": 24, "by DFT": 6}, "in_ωB97X-D3(BJ)": {"parts": [{"part": "Ta", "count": 1, "Hirshfeld_charge_e": 0.42, "Hirshfeld_spin": 0.78}, {"part": "Cl", "count": 2, "distances_Å": {"Ta–Cl": 2.333}, "Hirshfeld_charge_e": -0.23, "Hirshfeld_spin": 0.04}, {"part": "Cl", "count": 1, "distances_Å": {"Ta–Cl": 2.413}, "Hirshfeld_charge_e": -0.32, "Hirshfeld_spin": 0.06}, {"part": "Cl", "count": 1, "distances_Å": {"Ta–Cl": 2.396}, "Hirshfeld_charge_e": -0.33, "Hirshfeld_spin": 0.07}, {"part": "Cl", "count": 1, "distances_Å": {"Ta–Cl": 2.318}, "Hirshfeld_charge_e": -0.21, "Hirshfeld_spin": 0.0}, {"part": "NCMe", "count": 1, "distances_Å": {"Ta–N": 6.797}, "Hirshfeld_charge_e": -0.11, "Hirshfeld_spin": 0.0}], "angles_degrees": {"Cl–Ta–Cl": [89, 90, 112, 124, 179], "Cl–Ta–N": [59, 61, 120, 150]}, "zero_point_energy_eV": 1.417, "atoms_Å": "Ta 0.000 0.000 0.000; Cl -1.439 1.792 -0.402; Cl 0.765 -0.960 -1.984; Cl -1.892 -1.498 -0.033; Cl 1.873 1.493 0.013; Cl 0.571 -0.760 2.114; C -2.621 -0.209 -3.263; C -3.461 -0.233 -4.458; N -4.122 -0.251 -5.399; H -2.132 -1.172 -3.119; H -1.854 0.560 -3.359; H -3.219 0.006 -2.378"}}], "notes_on_the_results": {"doubts": ["ωB97M-V lies 0.33 eV outside the other functionals' range for the vertical ionisation energy, so the main value is unsure. In smaller compounds of transition metals where it did so, CCSD(T) usually lay towards the others.", "In r²SCAN-D4 the first search's form of TaCl5(NCMe)⁻ is lower than the one given, by up to 0.06 eV."]}, "run_times": ["ωB97X-D3(BJ) relaxations of a neutral species, with its vibrations, and its single points in four functionals and with spin–orbit coupling, and its ions at that structure, its Hartree–Fock orbitals and its dipole in small fields, in PySCF (12 atoms): 1,435 s on 16 vCPUs (AMD EPYC).", "search over the ions' shapes, conformers and spins, with the learned potential OrbMol-v2, 4 runs (6 to 12 atoms): 21 to 71 s each on 4 vCPUs (AMD EPYC, Intel Xeon).", "ωB97X-D3(BJ) relaxations of a cation, with its vibrations, and its single points in four functionals and with spin–orbit coupling, in PySCF (12 atoms): 1,886 s on 16 vCPUs (AMD EPYC).", "ωB97X-D3(BJ) relaxations of an anion, with its vibrations, and its single points in four functionals and with spin–orbit coupling, in PySCF (12 atoms): 3,621 s on 16 vCPUs (AMD EPYC).", "ωB97X-D3(BJ) relaxations of an anion, with its vibrations, and its single points in four functionals and with spin–orbit coupling, in PySCF (12 atoms): 1,653 s on 32 vCPUs (AMD EPYC).", "search over shapes, conformers and spins, with the learned potential OrbMol-v2 (11 atoms): 53 s on 4 vCPUs (AMD EPYC).", "ωB97X-D3(BJ) relaxations of a neutral species, with its vibrations, and its single points in four functionals and with spin–orbit coupling, and its ions at that structure, its Hartree–Fock orbitals and its dipole in small fields, in PySCF, 2 runs (6 to 11 atoms): 1,146 to 3,107 s each on 8 vCPUs (AMD EPYC, Intel Xeon).", "ωB97X-D3(BJ) relaxations of a cation, with its vibrations, and its single points in four functionals and with spin–orbit coupling, in PySCF, 2 runs (6 to 11 atoms): 948 to 1,371 s each on 8 vCPUs (AMD EPYC).", "ωB97X-D3(BJ) relaxations of an anion, with its vibrations, and its single points in four functionals and with spin–orbit coupling, in PySCF, 3 runs (6 to 11 atoms): 1,270 to 3,031 s each on 8 vCPUs (AMD EPYC, Intel Xeon).", "ωB97X-D3(BJ) relaxations of an anion, with a single point in ωB97M-V, in PySCF (11 atoms): 292 s on 8 vCPUs (AMD EPYC).", "ωB97X-D3(BJ) relaxations of a neutral species, with its vibrations, and its single points in four functionals and with spin–orbit coupling, and its ions at that structure, its Hartree–Fock orbitals and its dipole in small fields, in PySCF, 2 runs (1 to 6 atoms): 20 to 127 s each on 4 vCPUs (AMD EPYC).", "ωB97X-D3(BJ) relaxations of a cation, with its vibrations, and its single points in four functionals and with spin–orbit coupling, in PySCF, 2 runs (1 to 6 atoms): 14 to 126 s each on 4 vCPUs (AMD EPYC).", "ωB97X-D3(BJ) relaxations of an anion, with its vibrations, and its single points in four functionals and with spin–orbit coupling, in PySCF (1 atoms): 13 s on 4 vCPUs (AMD EPYC).", "ωB97X-D3(BJ) relaxations of an anion, in PySCF (6 atoms): 135 s on 4 vCPUs (AMD EPYC)."]}